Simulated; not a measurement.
{"material": "amorphous SiO₂/largely crystalline HfO₂ with an oxide layer of Zr, at 10.9×10¹⁴ cations/cm²", "family": "thinner and thicker dipole layers between amorphous silica and largely crystalline hafnia", "design": {"dopant": "Zr", "codopant": null, "share": 50, "cations": 12}, "added_cations_1e14_per_cm2": {"Zr": 10.88}, "method": "Learned potentials made this structure. NEP89 quenched the two films, and PET-MAD relaxed them, and then, with every mass set to 25 u, melted the middle of the stack at 5000 K, held it at 3200 K for 4.5 ps, cooled it to 1400 K in 9 ps and then to 100 K, and relaxed it. r²SCAN at 500 eV (PAW, Γ point, dipole correction) then relaxed it for up to 12 steps, towards 0.12 eV/Å. Atoms tagged 0 stayed where the potentials put them, and those tagged 2 moved as one body. The undoped stacks' and crystalline oxides' values were calculated beforehand in the DFT code, with the same PAW files. A threshold shift is the vacuum step of a blank, which is the same stack with a layer of HfO₂, less this stack's. The blank's layer has as many cations as this one. What HSE06 adds to the blank is taken from a blank with eight. No cell was tested for whether bonds still join the silica to the hafnia.", "check_against_measurements": "At this dose the method failed its check. With La, Al and Y, mean shifts from the blank were 0.37 V off, where predicting no shift gives 0.29, though the three came out in the measured order. From the stack with no layer, which wasn't the check's zero, they were 0.20 V off. The measured values were interpolated or scaled from other doses, and the other elements and quantities are unchecked at this one. No measured shift was compared for Zr.", "limits": "There is no silicon channel, gate metal or fixed charge, and the layer was put at the interface by hand. The potentials have no explicit long-range electrostatics. PET-MAD's energies favour large dipoles more than r²SCAN's do, so it probably exaggerates differences between layers. The slab's free faces can set its gap. The melt's height is fixed by an assumed volume for each oxide, which the added thickness mostly repeats.", "note": "This is one small glass. Its step scatters from glass to glass by 0.6 to 1.2 V, depending on the layer, so only the mean of many is a prediction. A state's shares are as the DFT code divides it among the atoms, and another division would give other shares.", "zero_of_the_shifts": "The blank only adds HfO₂ to HfO₂, which should shift nothing, yet its vacuum step lies 0.41 ± 0.05 V from that of the stack with no layer, for an unknown cause. So the zero of these shifts is unsure by about that much, and those from the blank were mostly more negative than the measured ones. This layer's mean shift is negative from the blank and positive from the stack with no layer, so the calculation doesn't show which way it moves a threshold.", "threshold_shift_of_all_cells_V": {"mean": -0.118, "standard_error": 0.066, "cells": 128, "mean_from_the_stack_with_no_layer": 0.292}, "r2SCAN": {"vacuum_step_hafnia_less_silica_eV": 0.294, "slab_gap_eV": 3.451, "highest_filled_state_shares": {"O": 0.96, "Si": 0.0, "Hf": 0.04, "Zr": 0.0}, "lowest_empty_state_shares": {"O": 0.36, "Si": 0.02, "Hf": 0.12, "Zr": 0.5}, "threshold_shift_V": -1.951, "largest_force_left_eV_per_angstrom": 0.113, "dopants": {"Zr": {"effective_coordination_number": 5.4, "oxygen_bond_angstrom": 2.091, "share_of_its_oxygens_on_Si": 0.31, "share_of_its_oxygens_on_Hf": 0.48}}, "Si_O_Si_bridges": 42, "oxygens_on_one_Si": 12, "O_O_bonds": 0}, "structure_from_the_learned_potentials": {"cell_angstrom": [10.5, 10.5, 31.0], "elements": "O O O O O O O O Si O Si O O O Si O Si O O Si O Si O O Si Si Si O O O Si O O O Si O Si O O O Si O O O O O O O O Si Si Si Si O Si O O O O Si O O Si O Si O Si O O O Si Si Hf O O Hf Hf O O O O Hf O O O O O Hf O Hf O O O O Hf O O Hf O Hf O Hf O O O O O O Hf O O O O Hf Hf Hf O Hf O O Hf O O O Hf O Hf O O O Hf Hf O O Hf O Hf O O O Hf O Hf O O Zr O O Zr Zr Zr Zr O O O O O Zr O Zr O O O O Zr O O O Zr Zr O O O Zr O O O O Zr O", "tags": "001010101101101100101000000111100101010101101000101000101111001110101011212122221212212111121121211212122211222212112122112122122122112111121211111111111111111111111111111111111111", "positions_angstrom": [[5.346, 7.885, 5.723], [6.791, 5.822, 6.124], [8.07, 10.14, 10.561], [0.037, 2.566, 6.939], [8.997, 4.825, 15.36], [3.437, 4.273, 8.358], [8.686, 4.939, 12.729], [1.665, 0.792, 5.971], [2.754, 9.426, 10.744], [7.141, 2.038, 10.272], [1.586, 2.216, 6.733], [6.965, 4.583, 9.792], [1.776, 0.006, 9.971], [2.336, 8.826, 7.469], [8.18, 0.956, 9.633], [5.758, 3.676, 11.891], [7.77, 0.373, 6.572], [4.191, 5.452, 6.1], [1.401, 5.847, 18.157], [1.474, 7.513, 7.946], [4.984, 8.649, 14.471], [8.383, 5.905, 6.393], [7.542, 0.557, 8.167], [5.347, 9.317, 7.92], [9.937, 8.491, 6.183], [5.214, 8.133, 9.034], [2.143, 9.734, 6.108], [0.519, 3.709, 12.585], [9.387, 7.906, 10.448], [3.81, 8.481, 9.875], [0.824, 1.301, 10.415], [5.153, 6.782, 8.119], [8.458, 3.424, 8.258], [5.178, 1.797, 13.801], [2.932, 2.97, 9.173], [3.645, 10.134, 11.857], [5.375, 6.476, 6.522], [7.617, 8.254, 12.364], [8.534, 5.994, 8.018], [1.509, 8.485, 11.501], [9.028, 3.075, 6.76], [6.832, 6.075, 14.168], [9.656, 4.804, 10.305], [8.937, 9.77, 6.273], [0.382, 6.317, 11.972], [9.098, 7.178, 5.646], [3.725, 9.862, 5.667], [1.899, 6.135, 7.166], [9.833, 1.314, 9.677], [8.52, 4.809, 9.129], [7.878, 8.57, 10.819], [2.922, 4.879, 6.927], [5.168, 9.394, 6.291], [10.449, 7.977, 7.638], [0.841, 2.192, 13.27], [0.84, 8.941, 5.404], [6.577, 8.059, 9.941], [1.729, 2.72, 10.257], [0.59, 1.183, 12.003], [5.519, 3.326, 13.431], [6.382, 10.398, 5.858], [2.355, 1.893, 8.119], [0.41, 7.468, 10.757], [4.529, 2.766, 9.819], [7.931, 4.851, 14.173], [8.192, 1.866, 6.064], [6.06, 3.276, 10.337], [2.261, 3.598, 6.135], [1.319, 7.055, 9.492], [8.988, 4.465, 5.909], [10.064, 4.825, 11.919], [9.66, 8.88, 16.505], [3.849, 2.416, 25.171], [8.946, 0.756, 21.721], [2.56, 4.17, 25.541], [5.859, 8.488, 20.266], [1.183, 4.168, 24.071], [0.061, 9.419, 23.774], [7.841, 5.912, 23.58], [7.835, 9.414, 23.58], [6.924, 6.687, 19.763], [3.845, 9.416, 25.171], [6.098, 2.447, 19.482], [5.314, 5.918, 23.773], [5.0, 7.667, 25.592], [10.369, 3.466, 17.754], [2.587, 9.417, 23.588], [7.351, 6.752, 17.806], [3.013, 3.512, 17.587], [2.014, 4.076, 19.415], [10.418, 9.335, 20.533], [7.805, 7.665, 25.532], [9.287, 7.131, 21.245], [6.636, 4.14, 21.963], [1.182, 7.67, 24.073], [4.308, 9.541, 21.038], [2.554, 0.667, 25.542], [8.718, 9.238, 21.592], [5.236, 7.918, 18.436], [3.851, 5.916, 25.169], [1.309, 0.549, 22.051], [6.434, 4.168, 24.066], [1.285, 3.572, 15.666], [10.246, 7.669, 25.596], [5.001, 4.167, 25.593], [2.557, 7.67, 25.544], [6.059, 1.009, 21.665], [0.771, 2.9, 20.331], [9.094, 9.416, 25.164], [2.591, 5.92, 23.587], [0.063, 2.419, 23.775], [5.31, 9.419, 23.776], [2.2, 8.22, 19.466], [9.096, 2.418, 25.164], [4.508, 1.097, 20.137], [8.362, 0.262, 18.165], [4.997, 0.668, 25.595], [4.938, 3.758, 18.387], [7.804, 0.67, 25.529], [10.244, 0.668, 25.593], [2.301, 9.443, 21.399], [6.697, 4.768, 17.833], [7.807, 4.17, 25.541], [9.1, 5.75, 17.861], [6.427, 0.669, 24.063], [7.838, 2.426, 23.58], [0.605, 7.07, 20.278], [0.066, 5.92, 23.78], [10.248, 4.166, 25.594], [1.425, 7.742, 21.96], [1.18, 0.668, 24.071], [9.095, 5.916, 25.166], [8.618, 1.841, 19.526], [2.261, 0.395, 19.843], [6.43, 7.668, 24.062], [6.74, 7.764, 21.941], [7.718, 5.81, 21.42], [3.628, 2.875, 19.953], [3.192, 8.686, 16.944], [2.589, 2.415, 23.589], [8.455, 3.733, 18.388], [5.311, 2.419, 23.775], [7.471, 2.336, 21.269], [7.472, 9.624, 19.968], [9.15, 8.136, 15.155], [3.202, 6.869, 18.04], [4.42, 0.512, 15.714], [9.375, 10.485, 16.315], [3.746, 10.393, 13.841], [1.986, 10.024, 17.99], [0.24, 5.181, 16.429], [6.52, 1.511, 15.618], [7.016, 3.447, 14.233], [6.473, 7.684, 16.195], [10.237, 1.857, 14.395], [5.183, 2.815, 16.555], [8.216, 2.144, 16.93], [4.787, 6.366, 14.652], [1.405, 5.405, 20.752], [5.093, 9.302, 16.753], [7.075, 10.386, 14.565], [4.367, 0.078, 18.455], [3.965, 5.397, 19.183], [0.03, 0.588, 18.386], [0.005, 1.87, 16.381], [8.507, 4.288, 20.323], [4.029, 6.074, 16.393], [6.628, 0.139, 17.208], [3.185, 2.604, 15.794], [0.145, 1.101, 20.43], [1.048, 6.461, 15.161], [0.63, 8.67, 17.092], [2.371, 1.859, 13.849], [1.629, 7.521, 13.657], [4.487, 4.306, 14.204], [3.335, 6.751, 13.348], [1.919, 1.106, 16.608], [8.579, 8.577, 17.755], [7.295, 8.472, 14.315], [2.144, 9.334, 14.196]]}, "structure_after_r2SCAN": {"cell_angstrom": [10.5, 10.5, 31.0], "elements": "O O O O O O O O Si O Si O O O Si O Si O O Si O Si O O Si Si Si O O O Si O O O Si O Si O O O Si O O O O O O O O Si Si Si Si O Si O O O O Si O O Si O Si O Si O O O Si Si Hf O O Hf Hf O O O O Hf O O O O O Hf O Hf O O O O Hf O O Hf O Hf O Hf O O O O O O Hf O O O O Hf Hf Hf O Hf O O Hf O O O Hf O Hf O O O Hf Hf O O Hf O Hf O O O Hf O Hf O O Zr O O Zr Zr Zr Zr O O O O O Zr O Zr O O O O Zr O O O Zr Zr O O O Zr O O O O Zr O", "tags": "001010101101101100101000000111100101010101101000101000101111001110101011212122221212212111121121211212122211222212112122112122122122112111121211111111111111111111111111111111111111", "positions_angstrom": [[5.346, 7.885, 5.723], [6.791, 5.822, 6.124], [8.042, 10.207, 10.562], [0.037, 2.566, 6.939], [8.808, 5.034, 15.308], [3.437, 4.273, 8.358], [8.582, 5.105, 12.681], [1.665, 0.792, 5.971], [2.738, 9.49, 10.695], [7.118, 2.09, 10.256], [1.586, 2.216, 6.733], [6.951, 4.61, 9.738], [1.729, 0.055, 9.926], [2.336, 8.826, 7.469], [8.161, 1.007, 9.627], [5.669, 3.828, 11.795], [7.77, 0.373, 6.572], [4.191, 5.452, 6.1], [1.194, 6.098, 18.016], [1.474, 7.513, 7.946], [4.828, 8.908, 14.392], [8.383, 5.905, 6.393], [7.542, 0.557, 8.167], [5.347, 9.317, 7.92], [9.937, 8.491, 6.183], [5.214, 8.133, 9.034], [2.143, 9.734, 6.108], [0.416, 3.806, 12.527], [9.356, 7.985, 10.437], [3.795, 8.499, 9.855], [0.791, 1.348, 10.395], [5.153, 6.782, 8.119], [8.458, 3.424, 8.258], [5.013, 2.03, 13.707], [2.932, 2.97, 9.173], [3.612, 10.253, 11.774], [5.375, 6.476, 6.522], [7.561, 8.381, 12.363], [8.534, 5.994, 8.018], [1.471, 8.571, 11.436], [9.028, 3.075, 6.76], [6.689, 6.294, 14.101], [9.635, 4.854, 10.297], [8.937, 9.77, 6.273], [0.313, 6.418, 11.958], [9.098, 7.178, 5.646], [3.725, 9.862, 5.667], [1.899, 6.135, 7.166], [9.806, 1.364, 9.649], [8.52, 4.809, 9.129], [7.851, 8.64, 10.823], [2.922, 4.879, 6.927], [5.168, 9.394, 6.291], [10.449, 7.977, 7.638], [0.713, 2.308, 13.227], [0.84, 8.941, 5.404], [6.577, 8.091, 9.928], [1.712, 2.756, 10.238], [0.527, 1.258, 11.975], [5.37, 3.552, 13.344], [6.382, 10.398, 5.858], [2.355, 1.893, 8.119], [0.376, 7.535, 10.731], [4.521, 2.75, 9.784], [7.769, 5.07, 14.104], [8.192, 1.866, 6.064], [6.031, 3.322, 10.299], [2.261, 3.598, 6.135], [1.29, 7.061, 9.488], [8.988, 4.465, 5.909], [9.979, 4.949, 11.917], [9.427, 9.135, 16.479], [3.464, 2.722, 25.053], [8.647, 1.059, 21.63], [2.175, 4.475, 25.423], [5.556, 8.778, 20.179], [0.799, 4.474, 23.953], [-0.324, 9.724, 23.657], [7.456, 6.217, 23.463], [7.451, 9.719, 23.462], [6.629, 6.977, 19.654], [3.461, 9.722, 25.054], [5.824, 2.728, 19.372], [4.93, 6.223, 23.655], [4.615, 7.972, 25.474], [10.133, 3.735, 17.66], [2.203, 9.722, 23.471], [7.13, 7.004, 17.738], [2.766, 3.778, 17.521], [1.768, 4.387, 19.354], [10.08, 9.663, 20.37], [7.421, 7.971, 25.415], [8.954, 7.448, 21.126], [6.295, 4.442, 21.837], [0.798, 7.975, 23.955], [4.006, 9.844, 20.929], [2.17, 0.972, 25.425], [8.42, 9.564, 21.511], [4.957, 8.214, 18.339], [3.466, 6.222, 25.051], [0.97, 0.837, 21.939], [6.05, 4.473, 23.948], [1.063, 3.801, 15.575], [9.861, 7.975, 25.478], [4.617, 4.472, 25.476], [2.173, 7.975, 25.426], [5.746, 1.318, 21.573], [0.501, 3.208, 20.22], [8.709, 9.722, 25.046], [2.206, 6.226, 23.47], [-0.321, 2.724, 23.657], [4.925, 9.724, 23.658], [1.927, 8.516, 19.372], [8.711, 2.723, 25.047], [4.227, 1.391, 20.046], [8.11, 0.516, 18.122], [4.612, 0.973, 25.478], [4.684, 4.053, 18.299], [7.419, 0.975, 25.411], [9.86, 0.973, 25.475], [2.0, 9.746, 21.314], [6.47, 5.038, 17.738], [7.422, 4.475, 25.424], [8.884, 6.031, 17.801], [6.042, 0.974, 23.946], [7.453, 2.731, 23.463], [0.269, 7.409, 20.157], [-0.318, 6.225, 23.662], [9.864, 4.471, 25.477], [1.048, 8.076, 21.842], [0.796, 0.974, 23.953], [8.711, 6.221, 25.049], [8.342, 2.121, 19.435], [1.987, 0.709, 19.761], [6.045, 7.974, 23.945], [6.381, 8.032, 21.834], [7.398, 6.106, 21.323], [3.37, 3.184, 19.88], [2.947, 8.983, 16.849], [2.204, 2.72, 23.471], [8.22, 4.003, 18.305], [4.927, 2.724, 23.658], [7.164, 2.651, 21.182], [7.158, 9.92, 19.878], [8.936, 8.367, 15.139], [2.95, 7.169, 17.947], [4.222, 0.773, 15.635], [9.12, 10.724, 16.256], [3.633, 10.631, 13.762], [1.74, 10.299, 17.937], [0.044, 5.431, 16.361], [6.313, 1.78, 15.563], [6.852, 3.671, 14.159], [6.266, 7.949, 16.122], [10.085, 1.983, 14.316], [4.95, 3.096, 16.452], [7.988, 2.41, 16.842], [4.644, 6.594, 14.596], [1.084, 5.749, 20.613], [4.854, 9.573, 16.696], [6.897, 10.67, 14.471], [4.101, 0.371, 18.36], [3.731, 5.703, 19.079], [-0.221, 0.913, 18.273], [-0.238, 2.115, 16.321], [8.197, 4.559, 20.238], [3.833, 6.352, 16.315], [6.398, 0.4, 17.132], [2.941, 2.823, 15.762], [-0.145, 1.418, 20.334], [0.858, 6.734, 15.112], [0.393, 8.931, 17.07], [2.242, 2.061, 13.797], [1.486, 7.779, 13.63], [4.353, 4.581, 14.053], [3.185, 7.014, 13.318], [1.685, 1.351, 16.534], [8.348, 8.838, 17.726], [7.111, 8.757, 14.279], [2.001, 9.612, 14.092]]}, "run_times": ["melt and quench of 2 cells with the learned potential PET-MAD, 64 runs (180 atoms): 3,702 to 5,894 s each on 4 vCPUs (AMD EPYC, Intel Xeon).", "r²SCAN relaxation, 128 runs (180 atoms): 91 to 1,520 s each on 16 vCPUs (AMD EPYC, Intel Xeon).", "HSE06 single point, 4 runs (180 atoms): 464 to 622 s each on 16 vCPUs (AMD EPYC)."]}